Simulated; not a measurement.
{"formula": "Ba2AgAu3Sb4", "space_group": "P-4m2", "property": "plasma frequency and Fermi velocity", "method": {"name": "r²SCAN+rVV10", "program": "The DFT code and BoltzTraP2 26.3.1", "known_error": "In our tests on 28 metals, its plasma frequencies missed the measured ones by 13% in the median and were mostly too high, most of all in the magnets Fe and FeSn, at 1.7 and 2.6 times the measured."}, "notes": ["BoltzTraP2 interpolated the bands from 216 irreducible k-points. The sums over the Fermi surface are at 300 K, without spin–orbit coupling. The plasma frequency is Drude's, unscreened. All electrons are taken to have one mean free path λ, which isn't calculated. Correlations that make electrons heavier are left out."], "values": {"plasma_frequency_eV": 3.93, "rms_fermi_velocity_1e5_m_per_s": 6.58, "resistivity_times_mean_free_path_1e-16_ohm_m2": 23.1, "lowest_plasma_frequency_eV": 1.98, "highest_plasma_frequency_eV": 4.6, "resistivity_times_mean_free_path_along_best_axis_1e-16_ohm_m2": 17.2, "resistivity_times_mean_free_path_along_worst_axis_1e-16_ohm_m2": 73.2}, "structure": {"cell": {"a": 4.862, "c": 11.194}, "sites": [["Ba", "2g", 0, 0.5, 0.243], ["Ag", "1a", 0, 0, 0], ["Au", "1b", 0.5, 0.5, 0], ["Au", "2g", 0, 0.5, 0.6291], ["Sb", "1c", 0.5, 0.5, 0.5], ["Sb", "1d", 0, 0, 0.5], ["Sb", "2g", 0, 0.5, 0.8702]], "relaxed_in": "r²SCAN+rVV10", "starting_structure": "a calculated one from the Alexandria database"}, "ground_state": {"method": "r²SCAN+rVV10", "program": "dft", "energy_above_hull_meV_per_atom": 4, "magnetic_order": "none"}, "notes_on_the_results": {"notes": ["The plasma frequency is 4.60 eV in the ab plane and 1.98 along c, with a root mean square of 3.93. On their own k-mesh, these sums have 0.36 states per eV and atom at the Fermi level.", "The resistivity times λ is 17.2 × 10⁻¹⁶ Ω m² in the ab plane and 73.2 along c, with a harmonic mean of 23.1."]}, "run_times": {"this_property": ["r²SCAN+rVV10 single point with band energies, 5 runs (10 atoms, 192 k-points): from 12 s (bands at 40 k-points) to 63 s (bands at 320 k-points) on 16 vCPUs (AMD EPYC), summing to 2.8 min.", "BoltzTraP2, band interpolation and Boltzmann transport, 3 runs (10 atoms, 6 bands): from 5 s (40 irreducible k-points) to 5 s (216 irreducible k-points) on 4 vCPUs (Intel Xeon), summing to 15 s.", "Together these used 45 vCPU-minutes."]}}